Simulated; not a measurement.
{"formula": "Mg4Zn3Sn", "space_group": "P4/mmm", "property": "Mössbauer parameters", "of": {"nucleus": "119Sn"}, "method": {"name": "r²SCAN", "program": "dft", "known_error": "In our tests its isomer shifts missed 27 measured ones by 0.12 mm/s on average, and its splittings were typically a quarter off, and too large for tin(II)."}, "notes": ["The parameters are for atoms at rest. Velocities are for the γ ray of 23.87 keV. The splitting has the sign of eQVzz, for the excited level's tabulated quadrupole moment Q of −132 mb (Stone, IAEA, INDC(NDS)-0833, 2021).", "The isomer shift is against CaSnO₃ or SnO₂, from the density at the nucleus by a straight line that is fitted to the measured shifts of 27 sites. How well it ranks similar crystals hasn't been tested.", "Spin–orbit coupling is left out, which can move the gradients at and beside Sn. In our tests it moved some heavy elements' by next to nothing, and Bi's in Bi₂Se₃ by over half."], "structure": {"cell": {"a": 4.364, "c": 7.933}, "sites": [["Mg", "4i", 0, 0.5, 0.2299], ["Zn", "1a", 0, 0, 0], ["Zn", "1b", 0, 0, 0.5], ["Zn", "1c", 0.5, 0.5, 0], ["Sn", "1d", 0.5, 0.5, 0.5]], "relaxed_in": "r²SCAN", "starting_structure": "a calculated one from the Alexandria database"}, "values": {"sites": {"Sn": {"isomer_shift_mm_per_s": 2.21, "quadrupole_splitting_mm_per_s": 0.13, "Vzz_1e21_V_per_m2": -1.58, "asymmetry": 0, "Vzz_axis": "along c"}}}, "ground_state": {"method": "r²SCAN", "program": "dft", "energy_above_hull_meV_per_atom": 134, "magnetic_order": "none"}, "notes_on_the_results": {"notes": ["At Sn, a coarser mesh of k-points changes the quadrupole splitting by 0.02 mm/s.", "By Löwdin's projections, Sn's valence shell holds 1.83 s and 4.09 p electrons, of which the p orbital along the axis of Vzz holds 1.39 electrons, and the two across it 1.35 each on average. These counts move charge from anions to cations, so they compare only between sites with like neighbours, and to about 0.03 electron. In our tests an imbalance of under 0.2 electron followed the gradient poorly. In a few test crystals an s electron was worth about +3.6 mm/s of shift, and a p electron −0.4."]}, "run_times": {"this_property": ["r²SCAN single point with electric field gradients (8 atoms, 2,700 k-points): 13 s on 16 vCPUs (AMD EPYC).", "r²SCAN single point with electric field gradients (8 atoms, 1,210 k-points): 22 s on 4 vCPUs (AMD EPYC).", "r²SCAN single point (8 atoms, 576 k-points): 16 s on 4 vCPUs (AMD EPYC).", "Together these used 6.0 vCPU-minutes."]}}